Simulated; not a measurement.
{"formula": "SrRu2Sn3", "space_group": "Cmcm", "property": "Bader charges", "method": {"name": "r²SCAN, with Bader's analysis of the density", "program": "our DFT code", "known_error": "In our tests on over 100 crystals, our DFT code's and VASP's mean charges of an element differed by 0.01 e in the median, and by about 0.3 e at most, in perchlorates, where our DFT code's match a calculation with all the electrons."}, "notes": ["Sites are numbered by element in the order of the structure's list, and are given only where an element's atoms differ by 0.05 e or more.", "A Bader charge is not an oxidation state: in a salt it's usually smaller, and in an alloy it also counts how the atoms share the space.", "Our own script averages the atoms' charges, and gives any maximum of the density on a bond between two like atoms of a non-metal or metalloid to those atoms.", "Electrons between the atoms, as in an electride, count as an atom's unless the density has a maximum there.", "The values leave out spin–orbit coupling."], "structure": {"cell": {"a": 10.535, "b": 8.414, "c": 6.048}, "sites": [["Sr", "4c", 0, 0.1353, 0.25], ["Ru", "8e", 0.2948, 0, 0], ["Sn", "4c", 0, 0.5178, 0.25], ["Sn", "8g", 0.1835, 0.7823, 0.25]], "relaxed_in": "r²SCAN", "starting_structure": "a calculated one from the Alexandria database"}, "values": {"mean_charges_e": {"Sr": 1.35, "Ru": -0.77, "Sn": 0.06}, "charges_of_unlike_sites_e": {"Sn1": 0.3, "Sn2": -0.05}, "mean_basin_volumes_Å3": {"Sr": 20.1, "Ru": 21.4, "Sn": 23.7}}, "ground_state": {"method": "r²SCAN", "program": "our DFT code", "energy_above_hull_meV_per_atom": 97, "magnetic_order": "none"}, "run_times": {"this_property": ["Our DFT code, r²SCAN single point with Bader charges (12 atoms, 336 k-points): 16 s on 16 vCPUs (Intel Xeon)."]}}